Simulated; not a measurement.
{"reaction": "SiMe3(OMe) + H2O → SiMe2(OH)(OMe) + CH4", "what": "Exchange of Me in methoxytrimethylsilane with H2O, in the gas", "ligands": {"Me": "methyl", "OMe": "methoxo", "OH": "hydroxo"}, "about": "Each species is calculated as one uncharged molecule in vacuum, in its lowest form found, whatever its form in a real solid, liquid or vapour. Molecules are chosen to fill series, and some have never been made.", "series": ["Exchange of Me in SiMe3Z with H2O, in the gas", "Exchange of Me in SiMe3(OMe) with a co-reactant, in the gas"], "method": {"program": "The DFT code, in Gaussian basis sets, with all electrons and scalar relativity (X2C).", "structures": "Shapes, conformers and spins were searched with the learned potential OrbMol-v2. The lowest few of each spin were then relaxed in PBE0-D3(BJ), which also gave the harmonic vibrations. That used x2c-TZVPPall on C and H, and the energies' basis on other atoms.", "energies": "Single points on those structures, each with a search for lower electronic states, in x2c-TZVPPall (quadruple zeta from K on) with added diffuse functions, and with no counterpoise correction. Open shells are unrestricted, and so is a singlet where that lowers it. Each species has the spin that is lowest in ωB97M-V, which is the main method. ωB97M(2) is a double hybrid.", "CCSD(T)": "On restricted Hartree–Fock orbitals, in x2c-TZVPPall, plus MP2's change on going to x2c-QZVPPall with added diffuse functions. Hf to Hg instead have cc-pwCVTZ-PP and cc-pwCVQZ-PP, with core potentials. The valence is correlated, with any shells just under it, and the rest is frozen. It isn't extrapolated to a complete basis.", "thermal_terms": "An ideal gas at 1 bar, of rigid rotors with PBE0-D3(BJ)'s unscaled harmonic vibrations. The entropy of modes under about 100 cm⁻¹ is damped by Grimme's formula. Only one conformer counts, so entropies and free energies of floppy molecules are rough. All the methods share these terms, and the spin–orbit shift.", "charges_and_bond_orders": "Intrinsic charges and spin populations come from the DFT code's own form of intrinsic atomic orbitals, and bond orders are Wiberg–Mayer indices in similar orbitals.", "spin_orbit_coupling": "Only degenerate radicals' first-order lowering is counted, from their PBE0 orbitals, or for a free atom from the DFT code's built-in PBE atom."}, "check_against_measurements": "On 30 measured exchange enthalpies (nearly all the mean, per ligand, of replacing all of a centre's halides, methyls or hydrides with HF or water), ωB97M-V is off by a mean of 5 kJ/mol (11%), and passes the marks that were set beforehand. Its changes between like molecules are 19% off, and 58 of the 58 clear ones have the right sign. The other methods' mean errors are PBE0-D3(BJ) 15% on 32, r²SCAN-D4 10% on 32, ωB97M(2) 9.7%, CCSD(T) 7.6%. Cases that the two ωB97M functionals were probably fitted to don't count for those.", "check_of_the_search": "Of 139 random reactions that were searched again, with 2.5 times the effort and other random starts, 0 of 263 species and 2 of 32 saddles came out over 4 kJ/mol lower. The largest fall in a barrier was 41 kJ/mol (13%). The reaction enthalpies moved by a mean of 0.1 kJ/mol (0.04%). That leaves out 1 whose repeat hadn't ended.", "products_less_reactants": {"enthalpy_at_298_K_kJ_per_mol": {"ωB97M-V": -113.3, "PBE0-D3(BJ)": -106.3, "r²SCAN-D4": -116.7, "ωB97M(2)": -114.3, "CCSD(T)": -114.7}, "agreement": "The 5 values agree on its sign. They span 10 kJ/mol, or 9% of ωB97M-V's.", "its_parts_kJ_per_mol": {"ωB97M-V electronic energy": -114.8, "spin–orbit shift": 0.0, "PBE0-D3(BJ) zero-point energy": 2.9, "heating to 298 K": -1.4}, "PBE0-D3(BJ)_entropy_at_298_K_J_per_mol_K": -7, "ωB97M-V_Gibbs_energy_at_1_bar_kJ_per_mol": {"298 K": -111, "500 K": -110, "700 K": -108}, "D3(BJ)_dispersion's_part_of_PBE0's_value_kJ_per_mol": 3.7}, "barrier": {"path": "One step, in the reactant's spin, in which one molecule of the co-reactant binds to the centre, and passes a hydrogen to the leaving ligand's donor atom. No other mechanism was searched, and one may be faster. Any complex of the two reactants isn't calculated here. Where a Lewis acid meets a base such as NH3 or H2O, the barrier from their complex can be higher by 100 kJ/mol or more.", "search": "It's the lowest found in 24 tries with the learned potential OrbMol-v2, refined in PBE0-D3(BJ). Only the potential's own saddle, which lies close by, was followed downhill to both sides.", "check_against_measurements": "This kind of step is unchecked, as the check had no such case. A check on 9 measured activation energies (of β-hydride elimination from alkyls of B, Al and Ga, and of the decay of SiH4, Si2H6 and GeH4) missed its marks, as only 5 gave a saddle in PBE0. With ωB97M-V added for such saddles, 9 of the same cases give one, and ωB97M-V is off by a mean of 10 kJ/mol (6.3%), and most on Si2H6, whose saddle lies under its products. Its changes between like molecules are 83% off, and too few are clear for a verdict.", "from_the_separate_reactants_to_the_saddle_without_tunnelling": {"enthalpy_at_298_K_kJ_per_mol": {"ωB97M-V": 177.8, "PBE0-D3(BJ)": 172.7, "r²SCAN-D4": 166.1, "ωB97M(2)": 185.3, "CCSD(T)": 186.5}, "agreement": "The 5 values agree on its sign. They span 20 kJ/mol, or 11% of ωB97M-V's.", "its_parts_kJ_per_mol": {"ωB97M-V electronic energy": 183.5, "spin–orbit shift": 0.0, "PBE0-D3(BJ) zero-point energy": 0.0, "heating to 298 K": -5.8}, "PBE0-D3(BJ)_entropy_at_298_K_J_per_mol_K": -155, "ωB97M-V_Gibbs_energy_at_1_bar_kJ_per_mol": {"298 K": 224, "500 K": 256, "700 K": 288}, "D3(BJ)_dispersion's_part_of_PBE0's_value_kJ_per_mol": -9.1}, "saddle_in_PBE0-D3(BJ)": {"imaginary_wavenumber_cm⁻¹": 860, "breaking": [{"bond": "O–H", "length_Å": 1.083, "order": 0.53}, {"bond": "Si–C", "length_Å": 2.235, "order": 0.42}], "forming": [{"bond": "C–H", "length_Å": 1.533, "order": 0.25}, {"bond": "Si–O", "length_Å": 1.913, "order": 0.43}], "moving_hydrogen's_intrinsic_charge_e": 0.37, "centre's_intrinsic_charge_e": 1.43, "atoms_Å": "Si 0.000 0.000 0.000; C 1.720 -0.735 -0.037; H 2.118 -0.812 0.979; H 2.413 -0.111 -0.601; H 1.694 -1.736 -0.465; C 0.909 1.942 0.629; H 1.661 1.994 1.426; H 0.313 2.861 0.662; H 1.472 1.985 -0.304; C -0.804 0.835 -1.467; H -1.129 0.095 -2.202; H -0.130 1.541 -1.951; H -1.684 1.395 -1.144; C -2.178 -1.660 -0.017; O -0.790 -1.499 0.040; H -2.693 -1.131 0.794; H -2.413 -2.723 0.068; H -2.594 -1.298 -0.965; O -0.858 0.448 1.650; H -0.078 1.189 1.528; H -0.717 -0.210 2.338"}}, "rates": {"method": "Transition-state theory for this one path, with no tunnelling or recrossing, for a free precursor molecule in 100 Pa of the co-reactant. It's capped where the step or its reverse would outrun the collisions of hard spheres 5 Å across. Where the two bind by over about 90 kJ/mol, most of the precursor can be held as their complex, and reacts more slowly than this. It's the forward rate alone, in the high-pressure limit, so a small molecule at a reactor's pressure can be far slower, and a surface far faster. The rates aren't checked against measurements, and an error of 10 kJ/mol changes one 8-fold at 300 °C. The methods share their entropies, whose error can be tenfold too, and isn't in the spread.", "200 °C": {"log10_of_the_rate_per_s": {"ωB97M-V": -17.8, "PBE0-D3(BJ)": -17.3, "r²SCAN-D4": -16.5, "ωB97M(2)": -18.6, "CCSD(T)": -18.8}, "spread_across_methods_in_powers_of_ten": 2.3, "in_ωB97M-V": {"set_by": "the saddle", "ΔH_kJ_per_mol": 178, "log10_of_the_prefactor_of_exp(−ΔH/RT)_per_s": 1.8}}, "300 °C": {"log10_of_the_rate_per_s": {"ωB97M-V": -14.3, "PBE0-D3(BJ)": -13.9, "r²SCAN-D4": -13.3, "ωB97M(2)": -15.0, "CCSD(T)": -15.1}, "spread_across_methods_in_powers_of_ten": 1.9, "in_ωB97M-V": {"set_by": "the saddle", "ΔH_kJ_per_mol": 178, "log10_of_the_prefactor_of_exp(−ΔH/RT)_per_s": 1.9}}, "400 °C": {"log10_of_the_rate_per_s": {"ωB97M-V": -11.9, "PBE0-D3(BJ)": -11.5, "r²SCAN-D4": -11.0, "ωB97M(2)": -12.5, "CCSD(T)": -12.6}, "spread_across_methods_in_powers_of_ten": 1.6, "in_ωB97M-V": {"set_by": "the saddle", "ΔH_kJ_per_mol": 179, "log10_of_the_prefactor_of_exp(−ΔH/RT)_per_s": 2.0}}}, "species": [{"species": "SiMe3(OMe)", "name": "methoxytrimethylsilane", "formula": "C4H12OSi", "spin": "singlet", "starts_relaxed": {"by the learned potential": 24, "by DFT, until clearly higher": 1}, "in_PBE0-D3(BJ)": {"bonds_to_the_centre": [{"ligand": "Me", "count": 2, "distances_Å": {"Si–C": 1.871}, "bond_order": 0.85, "relaxed_force_constant_N_per_m": 284, "ligand's_intrinsic_charge_e": -0.32}, {"ligand": "Me", "count": 1, "distances_Å": {"Si–C": 1.861}, "bond_order": 0.89, "relaxed_force_constant_N_per_m": 298, "ligand's_intrinsic_charge_e": -0.3}, {"ligand": "OMe", "count": 1, "distances_Å": {"Si–O": 1.656}, "bond_order": 0.77, "relaxed_force_constant_N_per_m": 433, "ligand's_intrinsic_charge_e": -0.47}], "angles_degrees": {"C–Si–C": [109, 111], "C–Si–O": [105, 110]}, "centre's_charge_e": {"intrinsic": 1.39, "Bader": 2.96}, "dipole_moment_D": 1.01, "highest_filled_level_eV": -7.61, "orbital_gap_eV": 7.37, "zero_point_energy_kJ_per_mol": 401.6, "entropy_at_298_K_J_per_mol_K": 405, "strongest_harmonic_infrared_bands_[cm⁻¹,km/mol]": [[860, 217], [887, 164], [1150, 191], [1214, 81], [1273, 102]], "atoms_Å": "Si 0.000 0.000 0.000; C 1.612 0.028 -0.948; H 2.396 -0.507 -0.406; H 1.951 1.056 -1.100; H 1.510 -0.431 -1.934; C 0.201 0.757 1.688; H 0.955 0.220 2.266; H -0.738 0.722 2.243; H 0.512 1.802 1.614; C -1.314 0.892 -0.988; H -2.275 0.872 -0.471; H -1.452 0.443 -1.975; H -1.037 1.938 -1.142; C -0.726 -2.484 -0.745; O -0.466 -1.564 0.281; H -1.550 -2.156 -1.389; H -1.007 -3.437 -0.294; H 0.155 -2.653 -1.375"}}, {"species": "H2O", "name": "water", "formula": "H2O", "smiles": "O", "spin": "singlet"}, {"species": "SiMe2(OH)(OMe)", "name": "hydroxy(methoxy)dimethylsilane", "formula": "C3H10O2Si", "spin": "singlet", "starts_relaxed": {"by the learned potential": 32, "by DFT, until clearly higher": 2}, "in_PBE0-D3(BJ)": {"bonds_to_the_centre": [{"ligand": "Me", "count": 2, "distances_Å": {"Si–C": 1.856}, "bond_order": 0.85, "relaxed_force_constant_N_per_m": 301, "ligand's_intrinsic_charge_e": -0.31}, {"ligand": "OH", "count": 1, "distances_Å": {"Si–O": 1.653}, "bond_order": 0.78, "relaxed_force_constant_N_per_m": 445, "ligand's_intrinsic_charge_e": -0.47}, {"ligand": "OMe", "count": 1, "distances_Å": {"Si–O": 1.647}, "bond_order": 0.77, "relaxed_force_constant_N_per_m": 449, "ligand's_intrinsic_charge_e": -0.47}], "angles_degrees": {"C–Si–C": [114], "C–Si–O": [104, 105, 111, 112], "O–Si–O": [111]}, "centre's_charge_e": {"intrinsic": 1.56, "Bader": 3.07}, "dipole_moment_D": 0.33, "highest_filled_level_eV": -7.96, "orbital_gap_eV": 7.67, "zero_point_energy_kJ_per_mol": 343.7, "entropy_at_298_K_J_per_mol_K": 400, "strongest_harmonic_infrared_bands_[cm⁻¹,km/mol]": [[857, 160], [890, 255], [922, 101], [1146, 210], [1281, 96]], "atoms_Å": "Si 0.000 0.000 0.000; C -0.168 -1.822 0.313; H 0.808 -2.284 0.471; H -0.651 -2.321 -0.530; H -0.780 -2.006 1.199; C 0.785 0.933 1.399; H 0.203 0.822 2.316; H 0.856 1.997 1.166; H 1.796 0.568 1.588; O -1.545 0.511 -0.290; H -1.677 1.449 -0.427; C 0.744 -0.254 -2.573; O 0.966 0.302 -1.299; H 0.929 -1.333 -2.576; H -0.279 -0.077 -2.920; H 1.434 0.213 -3.277"}}, {"species": "CH4", "name": "methane", "formula": "CH4", "smiles": "C", "spin": "singlet"}], "run_times": ["search over shapes, conformers and spins, with the learned potential OrbMol-v2, 4 runs (3 to 18 atoms): 13 to 42 s each on 4 vCPUs (AMD EPYC).", "PBE0-D3(BJ) relaxations and vibrations, in the DFT code, 2 runs (16 to 18 atoms): 28 to 36 s each on 8 vCPUs (AMD EPYC).", "single points in four functionals, with PBE0's charges and bond orders, in the DFT code, 3 runs (16 to 21 atoms): 44 to 64 s each on 8 vCPUs (AMD EPYC).", "PBE0-D3(BJ) relaxations and vibrations, in the DFT code, 2 runs (3 to 5 atoms): 7 s each on 4 vCPUs (AMD EPYC).", "single points in four functionals, with PBE0's charges and bond orders, in the DFT code, 2 runs (3 to 5 atoms): 13 to 14 s each on 4 vCPUs (AMD EPYC).", "CCSD(T) in a triple-zeta basis, and MP2 in a quadruple-zeta one, in the DFT code, 3 runs (16 to 21 atoms): 48 to 198 s each on 16 vCPUs (AMD EPYC).", "CCSD(T) in a triple-zeta basis, and MP2 in a quadruple-zeta one, in the DFT code, 2 runs (3 to 5 atoms): 3 to 5 s each on 4 vCPUs (AMD EPYC).", "search for the saddle point, with the learned potential OrbMol-v2 (21 atoms): 474 s on 4 vCPUs (AMD EPYC).", "PBE0-D3(BJ) saddle search and vibrations, in the DFT code (21 atoms): 67 s on 8 vCPUs (AMD EPYC)."]}